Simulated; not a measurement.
{"property": "binding energies and charge levels of a defect pair", "host": "wurtzite ZnO", "formula": "ZnO", "space_group": "P6_3mc", "defect": "F on a site of O next to S on a site of O", "symbol": "F_O–S_O", "method": "The defects' values and the gaps are calculated by DFT, and not measured. The main ones are the hybrid HSE06's, with PBE0's and r²SCAN's beside them where those were obtained. The program is the DFT code, a plane-wave PAW code, at 420 eV, with one mean-value k-point in each supercell. In every functional the cell is held at r²SCAN's lattice, and the host's sites and the distances between them are r²SCAN's. At each charge r²SCAN relaxed many starts in the small cell (sites, bonds made or broken, spins and random moves), and the best of those in the main cell. HSE06 then relaxed the best few at the charges that might be stable, with further starts where a carrier might settle on one atom. PBE0, whose gap is wider, relaxed HSE06's lowest states again. Charged cells have Kumagai and Oba's correction (Phys. Rev. B 89, 195205), by our own code, with the static permittivity. Band edges are the perfect crystal's in the same functional, a hybrid's from a coarse mesh plus r²SCAN's change to a fine one, and they aren't shifted to the measured gap. As a check of the size, r²SCAN's lowest structures were relaxed again in the large cell. There is no spin–orbit coupling, dispersion term or vibrational energy. Each run's spin is collinear and fixed. Open shells with no net spin were tried only on dangling bonds in a covalent crystal, or where some moments had turned over by themselves. Holes on separate anions were mostly tried only with parallel spins, so their net spin is undecided.", "known_error": "Against 60 measured levels of pairs, most of them in Si and none a deep one in an oxide, this method's HSE06 missed by 0.09 eV on average and by at most 0.42, so close levels or spins may be in the wrong order, and 14 of the 60 came out metastable or at or beyond a band's edge. Against 18 measured binding energies HSE06 missed by 0.21 eV on average and by at most 0.74, nearly always binding too strongly. Other functionals' values weren't checked against measurements. Levels in wide-gap oxides and nitrides are probably less sure, since they move with the share of exact exchange. The large cell moved about 95% of r²SCAN's levels and bindings by 0.09 eV or less, though it tends to move a layered host's further. Searching 61 defects again, with three times the random moves, found a lower state in HSE06 for 5 of them, by 0.2 to 0.5 eV, and at 7 of 183 stable charges.", "definitions": "The two parts are nearest neighbours of their kinds of site, and an interstitial lies beside its partner or on an atom beside it. A binding energy is the separate parts' energy less the pair's, so it's positive where they attract. At a fixed charge the parts share it in the cheapest way that their counted states allow, which may leave a hole (h⁺) or an electron (e⁻) to the crystal. At a given Fermi level each has its own stable charge, and electrons come and go at that level. A neutral defect is the lowest of its neutral state and its charged ones with their carriers given to the crystal, at the band's edge or self-trapped. Each charge has the lowest sites, shape and spin that were found for it, so a level may join states on unlike sites. Levels are thermodynamic. Stable charges, structures and unlabelled values are HSE06's. A level at or just beyond an edge is of a localised state, and may lie inside the real gap, above all where HSE06's is too narrow. Another functional's values are for the same charges, from its own valence band, and may lie outside its own gap. They're left out where no such state was obtained in it, or its lowest isn't counted. A state isn't counted if a carrier has over 30% of its weight spread on the far half of the atoms, so shallow, hydrogen-like levels are missing, and such a donor or acceptor shows as charged across the gap. Nor is one in which the host breaks down at an extreme charge, by joining its anions with more holes than the parts bring or by further atoms leaving their sites, though most that have a milder charge's shape do count, as do most pairs with v_O at +2. Such states weren't searched in full. A state's energy is its cell's less the perfect cell's, with its electrons exchanged at the valence band's top and no reservoir for its atoms. Its nearest atoms are in Å from its middle. An atom's moment is the spin in its share of the cell, which can be a neighbour's dangling bond's. A small v is a vacancy.", "notes_with_values_in_HSE06_unless_they_name_another_method": ["Some of these results are doubtful; see the notes after them."], "band_gap_eV": {"HSE06": 2.53, "PBE0": 3.21, "r2SCAN": 1.24}, "binding_energies": {"at_fixed_charge": [{"reaction": "F_O(+1) + S_O(0) → F_O–S_O(+1)", "binding_eV": {"HSE06": 0.04, "PBE0": 0.04, "r2SCAN": 0.04, "r2SCAN_in_the_large_cell": 0.03}}], "by_fermi_level_in_HSE06": [{"fermi_level": "the valence band's top", "reaction": "F_O(+1) + S_O(+2) + 2 e⁻ → F_O–S_O(+1)", "binding_eV": {"HSE06": -0.13}}, {"fermi_level": "mid-gap", "reaction": "F_O(+1) + S_O(0) → F_O–S_O(+1)", "binding_eV": {"HSE06": 0.04}}, {"fermi_level": "the conduction band's bottom", "reaction": "F_O(+1) + S_O(0) → F_O–S_O(+1)", "binding_eV": {"HSE06": 0.04}}], "between_neutral_defects_in_HSE06": {"binding_eV": {"HSE06": 0.04}, "with_their_carriers_in_the_crystal": ["F_O–S_O(+1)", "F_O(+1)"]}, "further_apart_in_r2SCAN": {"charge": 1, "about": "Some pairings beyond nearest neighbours, on the nearest pair's kinds of site, each relaxed once at its spin, with no search. A negative energy means that it's bound more strongly.", "pairings": [{"sites_apart_Å": 4.56, "energy_above_the_nearest_pair_eV": {"r2SCAN": 0.02}}, {"sites_apart_Å": 4.56, "energy_above_the_nearest_pair_eV": {"r2SCAN": 0.03}}, {"sites_apart_Å": 4.56, "energy_above_the_nearest_pair_eV": {"r2SCAN": 0.04}}]}}, "stable_charges_in_HSE06": [1], "charge_transition_levels": [], "parts_alone": {"F_O": {"stable_charges_in_HSE06": [1], "charge_transition_levels": []}, "S_O": {"stable_charges_in_HSE06": [2, 0], "charge_transition_levels": [{"transition": "(+2/0)", "above_valence_band_eV": {"HSE06": 0.08, "PBE0": 0.45}, "below_conduction_band_in_HSE06_eV": 2.45}], "levels_of_metastable_charges_between": [{"transition": "(+2/+1)", "above_valence_band_eV": {"HSE06": 0.19, "PBE0": 0.58}, "below_conduction_band_in_HSE06_eV": 2.34}]}}, "states": [{"method": "HSE06", "charge": 3, "stable_for_fermi_levels_eV": null, "net_spin_μB": 0, "structure": "One F lies on a 4-fold site of O, with 4 Zn at 2.15 to 2.17 Å. One S lies 0.68 Å from a 4-fold site of O, with 1 O at 1.71 Å and 3 Zn at 2.29 to 2.34 Å. Those two atoms are 3.13 Å apart. Of the host's other atoms, these have drawn apart: Zn–O from 1.97 to 3.28 Å.", "energy_eV": {"HSE06": -578.644}, "of_which_Kumagai_Oba_correction_eV": 1.681}, {"method": "HSE06", "charge": 2, "stable_for_fermi_levels_eV": null, "net_spin_μB": 1, "structure": "One F lies on a 4-fold site of O, with 4 Zn at 2.13 to 2.18 Å. One S lies on a 4-fold site of O, with 4 Zn at 2.26 to 2.31 Å. Those two atoms are 3.23 Å apart. Its largest moments, in μB, are 0.35 on S.", "energy_eV": {"HSE06": -578.762}, "of_which_Kumagai_Oba_correction_eV": 0.799}, {"method": "HSE06", "charge": 1, "stable_for_fermi_levels_eV": [0.0, 2.53], "net_spin_μB": 0, "structure": "One F lies on a 4-fold site of O, with 4 Zn at 2.16 to 2.17 Å. One S lies on a 4-fold site of O, with 4 Zn at 2.23 to 2.26 Å. Those two atoms are 3.25 Å apart.", "energy_eV": {"HSE06": -579.115}, "of_which_Kumagai_Oba_correction_eV": 0.244, "nearest_atoms": ["F 0.81 -0.47 -1.32", "S -0.81 0.47 1.32", "Zn 0.77 -0.46 -3.48", "Zn 2.53 0.58 -0.53", "Zn 0.77 -2.49 -0.54", "Zn -1.02 0.59 -0.89", "Zn 1.00 -0.58 2.12", "Zn -2.66 -0.56 2.09", "Zn -0.85 2.59 2.10"]}], "search": {"charges_tried": [-1, 0, 1, 2, 3, 4, 5], "r2SCAN_relaxations_in_the_small_cell": 355, "r2SCAN_relaxations_in_the_main_cell": 26, "HSE06_relaxations": 10}, "host_crystal": {"lattice": "relaxed in r²SCAN", "primitive_cell_Å": ["3.2351 0.0000 0.0000", "-1.6176 2.8017 0.0000", "0.0000 0.0000 5.2112"], "atoms_Å": ["Zn 0.0000 1.8678 5.2096", "Zn 1.6176 0.9339 2.6040", "O 0.0000 1.8678 1.9767", "O 1.6176 0.9339 4.5823"], "static_permittivity_in_r2SCAN_xx_yy_zz": [8.8, 8.8, 9.7], "supercells": {"small": {"atoms": 72, "nearest_image_Å": 10}, "main": {"atoms": 140, "nearest_image_Å": 12.4, "matrix": [[2, 4, -1], [1, -3, -1], [-4, -3, -1]], "k_point": [0.23, -0.23, 0.25]}, "large": {"atoms": 280, "nearest_image_Å": 16}}}, "notes_on_the_results": {"notes_with_values_in_HSE06_unless_they_name_another_method": ["S_O(+2) has more of the host's atoms off their sites than at 0, so its further carriers may be held by the rearranged host as much as by the defect."]}, "run_times": ["search of many r²SCAN relaxations, four at a time, in the small cell, 10 runs (72 atoms): 336 to 1,050 s each on 16 vCPUs (AMD EPYC).", "r²SCAN relaxation, in the main cell, 31 runs: 40 to 301 s each on 8 vCPUs (AMD EPYC, Intel Xeon).", "HSE06 band edges, in the primitive cell (4 atoms): 8 s on 32 vCPUs (AMD EPYC).", "r²SCAN band edges, in the primitive cell, 2 runs (4 atoms): 5 to 10 s each on 32 vCPUs (AMD EPYC).", "HSE06 relaxation, in the main cell, 11 runs: 5 to 19 s each on one H100.", "r²SCAN relaxation, in the large cell: 57 s on 32 vCPUs (AMD EPYC).", "r²SCAN relaxation, in the large cell: 5 s on one H100.", "PBE0 relaxation, in the main cell, 2 runs: 5 to 6 s each on one H100.", "PBE0 band edges, in the primitive cell (4 atoms): 7 s on 32 vCPUs (AMD EPYC)."]}